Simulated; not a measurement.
{"formula": "Ba4ZrTi3O12", "space_group": "I4mm", "property": "Bader charges", "method": {"name": "r²SCAN, with Bader's analysis of the density", "program": "our DFT code", "known_error": "In our tests on over 100 crystals, our DFT code's and VASP's mean charges of an element differed by 0.01 e in the median, and by about 0.3 e at most, in perchlorates, where our DFT code's match a calculation with all the electrons."}, "notes": ["Sites are numbered by element in the order of the structure's list, and are given only where an element's atoms differ by 0.05 e or more.", "A Bader charge is not an oxidation state: in a salt it's usually smaller, and in an alloy it also counts how the atoms share the space.", "Our own script averages the atoms' charges, and gives any maximum of the density on a bond between two like atoms of a non-metal or metalloid to those atoms.", "The remaining notes are on the crystal's structure and ground state.", "The gap in r²SCAN is typically 20 to 30% too narrow, by our tests."], "values": {"mean_charges_e": {"Ba": 1.58, "Zr": 2.61, "Ti": 2.31, "O": -1.32}, "charges_of_unlike_sites_e": {"O1": -1.36, "O2": -1.34, "O3": -1.26, "O4": -1.31, "O5": -1.35}, "mean_basin_volumes_Å3": {"Ba": 20.9, "Zr": 9.8, "Ti": 7.1, "O": 12.7}}, "structure": {"cell": {"a": 8.073, "c": 8.209}, "sites": [["Ba", "8c", 0.2493, 0.2493, 0], ["Zr", "2a", 0, 0, 0.2525], ["Ti", "2a", 0, 0, 0.7505], ["Ti", "4b", 0, 0.5, 0.2376], ["O", "2a", 0, 0, -0.0004], ["O", "2a", 0, 0, 0.5147], ["O", "4b", 0, 0.5, 0.0163], ["O", "8d", 0.2496, 0, 0.7561], ["O", "8d", 0.2585, 0, 0.2594]], "relaxed_in": "r²SCAN", "starting_structure": "an ordered model of a disordered alloy, made by putting other elements into a structure from the Materials Project or the Crystallography Open Database and relaxing it with the learned potential PET-OMat"}, "ground_state": {"method": "r²SCAN", "program": "our DFT code", "energy_above_hull_meV_per_atom": 7, "magnetic_order": "none"}, "run_times": {"this_property": ["Our DFT code, r²SCAN single point with Bader charges (20 atoms, 192 k-points): 22 s on 4 vCPUs (AMD EPYC)."]}}